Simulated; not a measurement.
{"formula": "LiO3", "space_group": "Imm2", "property": "orbital make-up of the electronic states", "method": {"name": "r²SCAN, with Löwdin's projections of the states", "program": "our DFT code", "known_error": "In our tests on 61 crystals, our DFT code and VASP agreed within 0.05 eV on a centre and 1 point on a share nine times in ten, but another choice of orbitals often changes a share by 10 to 60% of itself, and typically moves a centre by 0.1 eV, or by 0.3 for an early metal's d and 0.7 for a metal's p."}, "notes": ["Our DFT code projects the states on free atoms' orbitals, made orthogonal by Löwdin's method, and our own script averages over energy, so counts and shares are approximate.", "A shell's centre is the mean energy of the middle 80% of its filled states, over all its element's atoms, and its marks are the means around their 10% and 90% points. Its count includes its share of the bonds, so a formally empty shell has one too.", "What a shell has below the lowest energy that is counted, as in the 2s bands of N, O and F, is left out, so its count can be short.", "Energies are from the valence-band top, and states are counted down to −12 eV. A shell may have gaps between its marks, so its centre is a mean and needn't be a level. Weight in a distant band can pull a mark far out, and the centre too.", "The shares of the highest filled and the lowest empty state are means over any states that are degenerate with them. Those within 0.3 eV can differ, since a flatter band nearby can outweigh that state.", "The rest of the states lies in shells that aren't named, such as most elements' outer s, or in no orbital, as between the atoms. Most metals' empty p shells aren't projected on, so their neighbours' counts and shares take in part of that weight.", "The remaining notes are on the crystal's structure and ground state.", "r²SCAN can choose the wrong magnetic order, or give one to a crystal that really has none."], "caution": "The crystal's structure or ground state is in some doubt; see the notes after the results.", "values": {"filled_shells": {"O 2p": {"electrons_per_atom": 4.0, "centre_eV": -4.02, "lower_mark_eV": -7.9, "upper_mark_eV": -0.7}}, "shares_within_0.3_eV_of_the_valence_band_top_percent": {"O 2p": 98, "the rest": 2}, "shares_within_0.3_eV_of_the_conduction_band_bottom_percent": {"O 2p": 98, "the rest": 2}, "shares_of_the_highest_filled_state_percent": {"O 2p": 98, "the rest": 2}, "shares_of_the_lowest_empty_state_percent": {"O 2p": 97, "the rest": 3}}, "structure": {"cell": {"a": 2.898, "b": 4.953, "c": 5.413}, "sites": [["Li", "2a", 0, 0, 0], ["O", "2a", 0, 0, 0.5024], ["O", "4d", 0, 0.2231, 0.6422]], "relaxed_in": "r²SCAN", "starting_structure": "a calculated one from the Open Quantum Materials Database"}, "ground_state": {"method": "r²SCAN", "program": "our DFT code", "energy_above_hull_meV_per_atom": 118, "magnetic_order": "antiferromagnetic"}, "notes_on_the_results": {"notes": ["The remaining notes are on the crystal's structure and ground state.", "Where a spin is spread over several atoms, as here, the gap in r²SCAN was typically about half of HSE06's in our tests."]}, "run_times": {"this_property": ["Our DFT code, r²SCAN single point with density of states (8 atoms, 7×7×7 k-mesh, 15×15×15 k-mesh for the density of states, spin-polarised): 38 s on 16 vCPUs (AMD EPYC)."]}}